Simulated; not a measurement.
{"molecule": "nPrNH2", "what": "How propylamine ionises, takes up an electron and breaks into ions, in the gas", "formula": "C3H9N", "smiles": "CCCN", "about": "Each species is calculated as one molecule in vacuum, in its lowest form found. Molecules are chosen to fill series, and some have never been made.", "series": ["The ions of the primary amines RNH2, in the gas", "Ions by the loss of CH2NH2 from the primary amines RNH2, in the gas", "Ions by the loss of NH2 from the primary amines RNH2, in the gas", "Ions by the loss of H from the primary amines RNH2, in the gas", "Ions by the loss of CH3 from the primary amines RNH2, in the gas"], "method": {"program": "PySCF 2.15.1, with density fitting. Our own code converges most of its orbitals, by direct minimisation, moves the atoms, and does some of its sums in a faster order.", "structures": "Relaxed in ωB97X-D3(BJ) and def2-TZVP (def2-SVP on C and H past 12 atoms), with core potentials beyond Kr, and with diffuse s and p functions for an anion. Differences of its forces gave the harmonic vibrations. Hirshfeld's charges and spins rest on spherical, spin-restricted Hartree–Fock atoms in their ground configurations, with fractional fillings.", "search": "A neutral's shapes, conformers and spins were searched with the learned potential OrbMol-v2, and then with DFT. Each ion was relaxed in its likely spins, first in def2-SVP, from the neutral's structure, from forms that the potential proposed and, with up to 8 atoms, from stretched and bent ones. It's the lowest form that any start reached, even if its bonds changed. Other isomers weren't searched for, and may lie lower.", "energies": "Differences of single points on those structures, with all electrons and scalar relativity (X2C), in x2c-TZVPPall with diffuse s, p and d functions (on H, x2c-TZVPall with a diffuse s). Each electronic state is the lowest found in ωB97X-D3(BJ), and the other methods start from it. Open shells are unrestricted, and so is a singlet where that was found to lower it. The main method is ωB97M-V, whose VV10 term is added after convergence, and B2GP-PLYP is a double hybrid. Each species has the spin that is lowest in ωB97M-V, unless all three other functionals put another lower. PBE0, and r²SCAN more so, tend to spread a hole or an extra electron too widely, which makes such ions too stable. An anion counts only if it holds its electron, in ωB97M-V and at its own structure, since the energy of one that doesn't depends on the basis.", "CCSD(T)": "On BHandHLYP's determinant of the same state, in x2c-QZVPPall with diffuse s to f functions (on H, x2c-TZVPPall with diffuse s and p). The empty orbitals are cut to the natural ones with fillings over about 10⁻⁴, and MP2 adds the rest. The valence is correlated, with the outer core of groups 1 to 12 and the filled d shell of groups 13 and 14. It isn't extrapolated to a complete basis.", "shared_terms": "Every method's value includes the same spin–orbit shift, from two-component X2C with Boettger's screening, in a split-valence basis, with 30% exact and 70% non-collinear Slater exchange, whose spin part is scaled where a transition metal's spin would otherwise change. In tests that scaling itself lowered a state by up to 0.14 eV (2% of an ionisation energy), and which states had it isn't recorded. The shift can also miss much of a degenerate level's lowering, which matters most in small radicals of heavy metals. Adiabatic values and thresholds are for 0 K, with the same unscaled zero-point energies. Vertical ones have none. An affinity is positive where the anion lies below the neutral.", "neutrals_whose_search_was_refined_in_PBE0-D3(BJ)_in_dft": ["C2H5", "nPr", "NH2", "CH3"]}, "checks_against_measurements": ["On 58 measured vertical ionisation energies of main-group molecules (all closed-shell, and mostly halides, hydrides and organics), ωB97M-V is off by a mean of 0.14 eV (1.3%), which passes the limit of 3% that was set beforehand, as do its trends. Its mean signed error is -0.7%, and its largest is 0.64 eV. Its differences between related molecules are 8% off, and 123 of the 123 that are clearly not zero have the right sign. The other methods' mean errors are PBE0-D3(BJ) 2.6% on 58, r²SCAN-D4 3.9% on 58, B2GP-PLYP-D3(BJ) 1.5% on 58, CCSD(T) 0.8% on 57.", "On 34 measured adiabatic ionisation energies of main-group molecules (mostly small hydrides, halides and alkyls, and none of Ga, In, Sn or Zn), ωB97M-V is off by a mean of 0.16 eV (1.6%), which passes the limit of 3% that was set beforehand, as do its trends. Its mean signed error is -1.5%, and its largest is 0.49 eV. Its differences between related molecules are 6% off, and 62 of the 63 that are clearly not zero have the right sign. The other methods' mean errors are PBE0-D3(BJ) 2.0% on 52, r²SCAN-D4 2.6% on 52, B2GP-PLYP-D3(BJ) 1.4% on 52, CCSD(T) 0.7% on 52. Cases that ωB97M-V was probably fitted to don't count for it.", "On 16 measured thresholds of dissociative ionisation (of halomethanes, three hydrides and three carbonyls), ωB97M-V is off by a mean of 0.25 eV (2.1%), which passes the limit of 3% that was set beforehand, as do its trends. Its mean signed error is -2.1%, and its largest is 0.86 eV. Its differences between related molecules are 8% off, and 20 of the 21 that are clearly not zero have the right sign. The other methods' mean errors are PBE0-D3(BJ) 0.8% on 16, r²SCAN-D4 2.1% on 16, B2GP-PLYP-D3(BJ) 4.0% on 16, CCSD(T) 1.0% on 14.", "Vertical affinities and the other thresholds have no check of their own."], "check_of_the_search": "120 of these molecules, of up to 25 atoms, were drawn at random and calculated again from other starts, with twice the search. Of 63 main-group ones, 59 kept their ionisation energies and adiabatic affinity within 0.05 eV (about 0.5% of an ionisation energy), and in 1 a value changed by over 0.2 eV or only one search found the ion. Of 57 with a transition metal, 54 kept their ionisation energies and adiabatic affinity within 0.05 eV (about 0.5% of an ionisation energy), and in none a value changed by over 0.2 eV or only one search found the ion.", "check_in_a_second_code": "Psi4 1.11 repeated ωB97M-V's single points for 56 small molecules drawn at random, from its own first guess and with no search for the electronic state. Of 99 adiabatic ionisation energies and affinities, 88 agree within 0.02 eV (about 0.2% of an ionisation energy, or 1% of an affinity), and 9 differ by over 0.1 eV. In 8 of those Psi4's total energies are the higher, as they would be if it stopped in a higher state. The median difference is 0.3 meV. ", "ionisation": {"vertical_ionisation_energy": {"eV": {"ωB97M-V": 9.35, "PBE0-D3(BJ)": 9.15, "r²SCAN-D4": 9.02, "B2GP-PLYP-D3(BJ)": 9.32, "CCSD(T)": 9.42}, "agreement": "They agree on its sign, and span 0.40 eV (4% of ωB97M-V's).", "of_which_eV": {"spin–orbit": 0.0}}, "adiabatic_ionisation_energy": {"eV": {"ωB97M-V": 8.63, "PBE0-D3(BJ)": 8.46, "r²SCAN-D4": 8.34, "B2GP-PLYP-D3(BJ)": 8.61, "CCSD(T)": 8.73}, "agreement": "They agree on its sign, and span 0.39 eV (5% of ωB97M-V's).", "of_which_eV": {"zero-point": -0.05, "spin–orbit": 0.0}}, "the_ion's_relaxation_from_the_neutral's_structure_in_ωB97M-V_eV": -0.68, "the_orbital_that_is_emptied_in_ωB97M-V": {"percent_on": {"N 2p": 72, "C 2p": 16, "N 2s": 5, "H 1s": 5}, "rms_radius_Å": 1.5, "without_that_electron_it_is_a": "doublet"}}, "attachment": {"notes": ["At the neutral's structure, nPrNH2⁻ isn't bound in these calculations, so no vertical affinity is given.", "No form of nPrNH2⁻ was found that holds its electron and lies less than 1 eV above nPrNH2, in ωB97X-D3(BJ) and without zero-point energy."]}, "breaking": {"a_threshold_is": "The least energy that an electron has to bring, for two parts at rest in their lowest forms. An ion can appear later than that, since no barrier or rate of breaking is calculated, and attachment happens only at the molecule's resonances, which aren't calculated either. A negative threshold means that the step gives out energy. To break a bond into neutrals or an ion pair, an electron usually has to excite the molecule first, which can take several eV more than the energy given. Only the breaks that are listed were calculated, and another, such as one within a ligand or the loss of H2 or HX, may need less.", "breaks": [{"parts": [{"species": "C2H5", "name": "ethyl radical", "spins": {"C2H5": "doublet", "C2H5⁺": "singlet", "C2H5⁻": "singlet"}, "in_ωB97M-V_eV": {"adiabatic ionisation energy": 7.99, "adiabatic electron affinity": -0.24}}, {"species": "CH2NH2", "name": "aminomethyl radical", "spins": {"CH2NH2": "doublet", "CH2NH2⁺": "singlet", "CH2NH2⁻": "singlet"}, "in_ωB97M-V_eV": {"adiabatic ionisation energy": 6.24, "adiabatic electron affinity": -0.55}}], "thresholds": [{"bond dissociation energy at 0 K": "nPrNH2 → C2H5 + CH2NH2", "eV": {"ωB97M-V": 3.4, "PBE0-D3(BJ)": 3.27, "r²SCAN-D4": 3.03, "B2GP-PLYP-D3(BJ)": 3.31, "CCSD(T)": 3.45}, "agreement": "They agree on its sign, and span 0.42 eV (12% of ωB97M-V's).", "of_which_eV": {"zero-point": -0.33, "spin–orbit": 0.0}}, {"dissociative ionisation": "e⁻ + nPrNH2 → C2H5⁺ + CH2NH2 + 2 e⁻", "eV": {"ωB97M-V": 11.39, "PBE0-D3(BJ)": 11.44, "r²SCAN-D4": 11.32, "B2GP-PLYP-D3(BJ)": 11.4, "CCSD(T)": 11.54}, "agreement": "They agree on its sign, and span 0.22 eV (2% of ωB97M-V's).", "of_which_eV": {"zero-point": -0.29, "spin–orbit": 0.0}, "dissociation_energy_of_nPrNH2⁺_into_these_in_ωB97M-V_eV": 2.76}, {"dissociative ionisation": "e⁻ + nPrNH2 → C2H5 + CH2NH2⁺ + 2 e⁻", "eV": {"ωB97M-V": 9.64, "PBE0-D3(BJ)": 9.66, "r²SCAN-D4": 9.49, "B2GP-PLYP-D3(BJ)": 9.56, "CCSD(T)": 9.67}, "agreement": "They agree on its sign, and span 0.18 eV (2% of ωB97M-V's).", "of_which_eV": {"zero-point": -0.21, "spin–orbit": 0.0}, "dissociation_energy_of_nPrNH2⁺_into_these_in_ωB97M-V_eV": 1.01}, {"dissociative attachment": "e⁻ + nPrNH2 → C2H5⁻ + CH2NH2", "eV": {"ωB97M-V": 3.64, "PBE0-D3(BJ)": 3.66, "r²SCAN-D4": 3.47, "B2GP-PLYP-D3(BJ)": 3.65, "CCSD(T)": 3.67}, "agreement": "They agree on its sign, and span 0.20 eV (5% of ωB97M-V's).", "of_which_eV": {"zero-point": -0.37, "spin–orbit": 0.0}}, {"dissociative attachment": "e⁻ + nPrNH2 → C2H5 + CH2NH2⁻", "eV": {"ωB97M-V": 3.95, "PBE0-D3(BJ)": 3.98, "r²SCAN-D4": 3.77, "B2GP-PLYP-D3(BJ)": 3.94, "CCSD(T)": 3.94}, "agreement": "They agree on its sign, and span 0.21 eV (5% of ωB97M-V's).", "of_which_eV": {"zero-point": -0.38, "spin–orbit": 0.0}}, {"ion pair": "e⁻ + nPrNH2 → C2H5⁻ + CH2NH2⁺ + e⁻", "eV": {"ωB97M-V": 9.88, "PBE0-D3(BJ)": 10.05, "r²SCAN-D4": 9.93, "B2GP-PLYP-D3(BJ)": 9.9, "CCSD(T)": 9.9}, "agreement": "They agree on its sign, and span 0.17 eV (2% of ωB97M-V's).", "of_which_eV": {"zero-point": -0.25, "spin–orbit": 0.0}}]}, {"parts": [{"species": "nPr", "name": "propyl radical", "spins": {"nPr": "doublet", "nPr⁺": "singlet", "nPr⁻": "singlet"}, "in_ωB97M-V_eV": {"adiabatic ionisation energy, to nPr⁺ (rearranged)": 7.09, "adiabatic electron affinity": -0.07}, "notes": ["nPr⁺ has 1 stretched or broken C–H bond (1.97 Å) and 1 new C–H contact at a bonding distance (1.12 Å).", "In the search's def2-SVP, the lowest form with the neutral's bonds is a singlet 0.4 eV higher, which may not be a minimum."]}, {"species": "NH2", "name": "amino radical", "spins": {"NH2": "doublet", "NH2⁺": "triplet", "NH2⁻": "singlet"}, "in_ωB97M-V_eV": {"adiabatic ionisation energy": 11.11, "adiabatic electron affinity": 0.67}}], "thresholds": [{"bond dissociation energy at 0 K": "nPrNH2 → nPr + NH2", "eV": {"ωB97M-V": 3.61, "PBE0-D3(BJ)": 3.5, "r²SCAN-D4": 3.25, "B2GP-PLYP-D3(BJ)": 3.49, "CCSD(T)": 3.58}, "agreement": "They agree on its sign, and span 0.36 eV (10% of ωB97M-V's).", "of_which_eV": {"zero-point": -0.38, "spin–orbit": 0.0}}, {"dissociative ionisation": "e⁻ + nPrNH2 → nPr⁺ (rearranged) + NH2 + 2 e⁻", "eV": {"ωB97M-V": 10.69, "PBE0-D3(BJ)": 10.7, "r²SCAN-D4": 10.5, "B2GP-PLYP-D3(BJ)": 10.68, "CCSD(T)": 10.86}, "agreement": "They agree on its sign, and span 0.36 eV (3% of ωB97M-V's).", "of_which_eV": {"zero-point": -0.38, "spin–orbit": 0.0}, "dissociation_energy_of_nPrNH2⁺_into_these_in_ωB97M-V_eV": 2.06}, {"dissociative ionisation": "e⁻ + nPrNH2 → nPr + NH2⁺ + 2 e⁻", "eV": {"ωB97M-V": 14.71, "PBE0-D3(BJ)": 14.59, "r²SCAN-D4": 14.33, "B2GP-PLYP-D3(BJ)": 14.58, "CCSD(T)": 14.71}, "agreement": "They agree on its sign, and span 0.38 eV (3% of ωB97M-V's).", "of_which_eV": {"zero-point": -0.45, "spin–orbit": 0.0}, "dissociation_energy_of_nPrNH2⁺_into_these_in_ωB97M-V_eV": 6.08}, {"dissociative attachment": "e⁻ + nPrNH2 → nPr⁻ + NH2", "eV": {"ωB97M-V": 3.68, "PBE0-D3(BJ)": 3.68, "r²SCAN-D4": 3.46, "B2GP-PLYP-D3(BJ)": 3.63, "CCSD(T)": 3.6}, "agreement": "They agree on its sign, and span 0.22 eV (6% of ωB97M-V's).", "of_which_eV": {"zero-point": -0.43, "spin–orbit": 0.0}}, {"dissociative attachment": "e⁻ + nPrNH2 → nPr + NH2⁻", "eV": {"ωB97M-V": 2.94, "PBE0-D3(BJ)": 2.96, "r²SCAN-D4": 2.72, "B2GP-PLYP-D3(BJ)": 2.85, "CCSD(T)": 2.86}, "agreement": "They agree on its sign, and span 0.24 eV (8% of ωB97M-V's).", "of_which_eV": {"zero-point": -0.39, "spin–orbit": 0.0}}, {"ion pair": "e⁻ + nPrNH2 → nPr⁺ (rearranged) + NH2⁻ + e⁻", "eV": {"ωB97M-V": 10.02, "PBE0-D3(BJ)": 10.16, "r²SCAN-D4": 9.97, "B2GP-PLYP-D3(BJ)": 10.04, "CCSD(T)": 10.14}, "agreement": "They agree on its sign, and span 0.19 eV (2% of ωB97M-V's).", "of_which_eV": {"zero-point": -0.39, "spin–orbit": 0.0}}]}, {"parts": [{"species": "CH3CH2CH2NH", "spins": {"CH3CH2CH2NH": "doublet", "CH3CH2CH2NH⁺": "singlet", "CH3CH2CH2NH⁻": "singlet"}, "in_ωB97M-V_eV": {"adiabatic ionisation energy, to CH3CH2CH2NH⁺ (rearranged)": 5.17, "adiabatic electron affinity": 0.58}, "notes": ["CH3CH2CH2NH⁺ has 1 stretched or broken C–H bond (2.00 Å) and 1 new N–H contact at a bonding distance (1.02 Å).", "In the search's def2-SVP, the lowest form with the neutral's bonds is a triplet 4.4 eV higher, which may not be a minimum."]}, {"species": "H", "name": "hydrogen atom", "spins": {"H": "doublet", "H⁺": "singlet", "H⁻": "singlet"}, "in_ωB97M-V_eV": {"adiabatic ionisation energy": 13.45, "adiabatic electron affinity": 0.76}}], "thresholds": [{"bond dissociation energy at 0 K": "nPrNH2 → CH3CH2CH2NH + H", "eV": {"ωB97M-V": 4.17, "PBE0-D3(BJ)": 4.04, "r²SCAN-D4": 3.97, "B2GP-PLYP-D3(BJ)": 4.11, "CCSD(T)": 4.2}, "agreement": "They agree on its sign, and span 0.23 eV (6% of ωB97M-V's).", "of_which_eV": {"zero-point": -0.4, "spin–orbit": 0.0}}, {"dissociative ionisation": "e⁻ + nPrNH2 → CH3CH2CH2NH⁺ (rearranged) + H + 2 e⁻", "eV": {"ωB97M-V": 9.34, "PBE0-D3(BJ)": 9.29, "r²SCAN-D4": 9.3, "B2GP-PLYP-D3(BJ)": 9.3, "CCSD(T)": 9.45}, "agreement": "They agree on its sign, and span 0.16 eV (2% of ωB97M-V's).", "of_which_eV": {"zero-point": -0.27, "spin–orbit": 0.0}, "dissociation_energy_of_nPrNH2⁺_into_these_in_ωB97M-V_eV": 0.71}, {"dissociative ionisation": "e⁻ + nPrNH2 → CH3CH2CH2NH + H⁺ + 2 e⁻", "eV": {"ωB97M-V": 17.63, "PBE0-D3(BJ)": 17.68, "r²SCAN-D4": 17.57, "B2GP-PLYP-D3(BJ)": 17.68, "CCSD(T)": 17.8}, "agreement": "They agree on its sign, and span 0.23 eV (1% of ωB97M-V's).", "of_which_eV": {"zero-point": -0.4, "spin–orbit": 0.0}, "dissociation_energy_of_nPrNH2⁺_into_these_in_ωB97M-V_eV": 9.0}, {"dissociative attachment": "e⁻ + nPrNH2 → CH3CH2CH2NH⁻ + H", "eV": {"ωB97M-V": 3.6, "PBE0-D3(BJ)": 3.59, "r²SCAN-D4": 3.51, "B2GP-PLYP-D3(BJ)": 3.55, "CCSD(T)": 3.56}, "agreement": "They agree on its sign, and span 0.09 eV (3% of ωB97M-V's).", "of_which_eV": {"zero-point": -0.46, "spin–orbit": 0.0}}, {"dissociative attachment": "e⁻ + nPrNH2 → CH3CH2CH2NH + H⁻", "eV": {"ωB97M-V": 3.41, "PBE0-D3(BJ)": 3.46, "r²SCAN-D4": 3.29, "B2GP-PLYP-D3(BJ)": 3.6, "CCSD(T)": 3.48}, "agreement": "They agree on its sign, and span 0.31 eV (9% of ωB97M-V's).", "of_which_eV": {"zero-point": -0.4, "spin–orbit": 0.0}}, {"ion pair": "e⁻ + nPrNH2 → CH3CH2CH2NH⁺ (rearranged) + H⁻ + e⁻", "eV": {"ωB97M-V": 8.58, "PBE0-D3(BJ)": 8.71, "r²SCAN-D4": 8.62, "B2GP-PLYP-D3(BJ)": 8.79, "CCSD(T)": 8.73}, "agreement": "They agree on its sign, and span 0.21 eV (2% of ωB97M-V's).", "of_which_eV": {"zero-point": -0.27, "spin–orbit": 0.0}}]}, {"parts": [{"species": "CH3CH2CHNH2", "spins": {"CH3CH2CHNH2": "doublet", "CH3CH2CHNH2⁺": "singlet", "CH3CH2CHNH2⁻": "singlet"}, "in_ωB97M-V_eV": {"adiabatic ionisation energy": 5.5, "adiabatic electron affinity": -0.36}}, {"species": "H", "name": "hydrogen atom", "spins": {"H": "doublet", "H⁺": "singlet", "H⁻": "singlet"}, "in_ωB97M-V_eV": {"adiabatic ionisation energy": 13.45, "adiabatic electron affinity": 0.76}}], "thresholds": [{"bond dissociation energy at 0 K": "nPrNH2 → CH3CH2CHNH2 + H", "eV": {"ωB97M-V": 3.85, "PBE0-D3(BJ)": 3.69, "r²SCAN-D4": 3.64, "B2GP-PLYP-D3(BJ)": 3.77, "CCSD(T)": 3.9}, "agreement": "They agree on its sign, and span 0.26 eV (7% of ωB97M-V's).", "of_which_eV": {"zero-point": -0.38, "spin–orbit": 0.0}}, {"dissociative ionisation": "e⁻ + nPrNH2 → CH3CH2CHNH2⁺ + H + 2 e⁻", "eV": {"ωB97M-V": 9.34, "PBE0-D3(BJ)": 9.29, "r²SCAN-D4": 9.3, "B2GP-PLYP-D3(BJ)": 9.3, "CCSD(T)": 9.45}, "agreement": "They agree on its sign, and span 0.16 eV (2% of ωB97M-V's).", "of_which_eV": {"zero-point": -0.27, "spin–orbit": 0.0}, "dissociation_energy_of_nPrNH2⁺_into_these_in_ωB97M-V_eV": 0.71}, {"dissociative ionisation": "e⁻ + nPrNH2 → CH3CH2CHNH2 + H⁺ + 2 e⁻", "eV": {"ωB97M-V": 17.3, "PBE0-D3(BJ)": 17.32, "r²SCAN-D4": 17.25, "B2GP-PLYP-D3(BJ)": 17.35, "CCSD(T)": 17.51}, "agreement": "They agree on its sign, and span 0.26 eV (2% of ωB97M-V's).", "of_which_eV": {"zero-point": -0.38, "spin–orbit": 0.0}, "dissociation_energy_of_nPrNH2⁺_into_these_in_ωB97M-V_eV": 8.67}, {"dissociative attachment": "e⁻ + nPrNH2 → CH3CH2CHNH2⁻ + H", "eV": {"ωB97M-V": 4.2, "PBE0-D3(BJ)": 4.16, "r²SCAN-D4": 4.1, "B2GP-PLYP-D3(BJ)": 4.17, "CCSD(T)": 4.16}, "agreement": "They agree on its sign, and span 0.10 eV (2% of ωB97M-V's).", "of_which_eV": {"zero-point": -0.45, "spin–orbit": 0.0}}, {"dissociative attachment": "e⁻ + nPrNH2 → CH3CH2CHNH2 + H⁻", "eV": {"ωB97M-V": 3.08, "PBE0-D3(BJ)": 3.1, "r²SCAN-D4": 2.96, "B2GP-PLYP-D3(BJ)": 3.27, "CCSD(T)": 3.18}, "agreement": "They agree on its sign, and span 0.31 eV (10% of ωB97M-V's).", "of_which_eV": {"zero-point": -0.38, "spin–orbit": 0.0}}, {"ion pair": "e⁻ + nPrNH2 → CH3CH2CHNH2⁺ + H⁻ + e⁻", "eV": {"ωB97M-V": 8.58, "PBE0-D3(BJ)": 8.71, "r²SCAN-D4": 8.62, "B2GP-PLYP-D3(BJ)": 8.79, "CCSD(T)": 8.73}, "agreement": "They agree on its sign, and span 0.21 eV (2% of ωB97M-V's).", "of_which_eV": {"zero-point": -0.27, "spin–orbit": 0.0}}]}, {"parts": [{"species": "NH2CH2CH2", "spins": {"NH2CH2CH2": "doublet", "NH2CH2CH2⁺": "singlet", "NH2CH2CH2⁻": "singlet"}, "in_ωB97M-V_eV": {"adiabatic ionisation energy, to NH2CH2CH2⁺ (rearranged)": 5.17, "adiabatic electron affinity": 0.25}, "notes": ["NH2CH2CH2⁺ has 1 stretched or broken C–H bond (2.09 Å) and 1 new C–H contact at a bonding distance (1.10 Å).", "In the search's def2-SVP, the lowest form with the neutral's bonds is a triplet 3.8 eV higher, which may not be a minimum."]}, {"species": "CH3", "name": "methyl radical", "spins": {"CH3": "doublet", "CH3⁺": "singlet", "CH3⁻": "singlet"}, "in_ωB97M-V_eV": {"adiabatic ionisation energy": 9.74, "adiabatic electron affinity": 0.05}}], "thresholds": [{"bond dissociation energy at 0 K": "nPrNH2 → NH2CH2CH2 + CH3", "eV": {"ωB97M-V": 3.79, "PBE0-D3(BJ)": 3.69, "r²SCAN-D4": 3.41, "B2GP-PLYP-D3(BJ)": 3.68, "CCSD(T)": 3.77}, "agreement": "They agree on its sign, and span 0.38 eV (10% of ωB97M-V's).", "of_which_eV": {"zero-point": -0.37, "spin–orbit": 0.0}}, {"dissociative ionisation": "e⁻ + nPrNH2 → NH2CH2CH2⁺ (rearranged) + CH3 + 2 e⁻", "eV": {"ωB97M-V": 8.97, "PBE0-D3(BJ)": 8.97, "r²SCAN-D4": 8.76, "B2GP-PLYP-D3(BJ)": 8.89, "CCSD(T)": 9.03}, "agreement": "They agree on its sign, and span 0.27 eV (3% of ωB97M-V's).", "of_which_eV": {"zero-point": -0.25, "spin–orbit": 0.0}, "dissociation_energy_of_nPrNH2⁺_into_these_in_ωB97M-V_eV": 0.34}, {"dissociative ionisation": "e⁻ + nPrNH2 → NH2CH2CH2 + CH3⁺ + 2 e⁻", "eV": {"ωB97M-V": 13.53, "PBE0-D3(BJ)": 13.68, "r²SCAN-D4": 13.56, "B2GP-PLYP-D3(BJ)": 13.45, "CCSD(T)": 13.58}, "agreement": "They agree on its sign, and span 0.23 eV (2% of ωB97M-V's).", "of_which_eV": {"zero-point": -0.33, "spin–orbit": 0.0}, "dissociation_energy_of_nPrNH2⁺_into_these_in_ωB97M-V_eV": 4.9}, {"dissociative attachment": "e⁻ + nPrNH2 → NH2CH2CH2⁻ + CH3", "eV": {"ωB97M-V": 3.55, "PBE0-D3(BJ)": 3.57, "r²SCAN-D4": 3.32, "B2GP-PLYP-D3(BJ)": 3.49, "CCSD(T)": 3.48}, "agreement": "They agree on its sign, and span 0.25 eV (7% of ωB97M-V's).", "of_which_eV": {"zero-point": -0.42, "spin–orbit": 0.0}}, {"dissociative attachment": "e⁻ + nPrNH2 → NH2CH2CH2 + CH3⁻", "eV": {"ωB97M-V": 3.74, "PBE0-D3(BJ)": 3.76, "r²SCAN-D4": 3.54, "B2GP-PLYP-D3(BJ)": 3.72, "CCSD(T)": 3.72}, "agreement": "They agree on its sign, and span 0.22 eV (6% of ωB97M-V's).", "of_which_eV": {"zero-point": -0.4, "spin–orbit": 0.0}}, {"ion pair": "e⁻ + nPrNH2 → NH2CH2CH2⁺ (rearranged) + CH3⁻ + e⁻", "eV": {"ωB97M-V": 8.92, "PBE0-D3(BJ)": 9.04, "r²SCAN-D4": 8.89, "B2GP-PLYP-D3(BJ)": 8.93, "CCSD(T)": 8.98}, "agreement": "They agree on its sign, and span 0.15 eV (2% of ωB97M-V's).", "of_which_eV": {"zero-point": -0.28, "spin–orbit": 0.0}}]}], "notes": ["In ωB97M-V the lowest dissociative ionisation here is e⁻ + nPrNH2 → NH2CH2CH2⁺ (rearranged) + CH3 + 2 e⁻, at 8.97 eV. It's the lowest in the other methods too.", "Of the thresholds given, the lowest whose ion keeps its own bonds is e⁻ + nPrNH2 → CH3CH2CHNH2⁺ + H + 2 e⁻, at 9.34 eV.", "In ωB97M-V the lowest dissociative attachment here is e⁻ + nPrNH2 → nPr + NH2⁻, at 2.94 eV. It's the lowest in the other methods too."]}, "structures": [{"species": "nPrNH2", "spin": "singlet", "starts_relaxed": {"by the learned potential": 32, "by DFT": 3}, "in_ωB97X-D3(BJ)": {"parts": [{"part": "CH3", "count": 1, "distances_Å": {"C–H": [1.101, 1.103, 1.103]}, "Hirshfeld_charge_e": 0.01}, {"part": "CH2", "count": 1, "distances_Å": {"C–C": 1.528, "C–H": [1.105, 1.105]}, "Hirshfeld_charge_e": -0.01}, {"part": "CH2", "count": 1, "distances_Å": {"C–C": 1.532, "C–H": [1.104, 1.104]}, "Hirshfeld_charge_e": 0.05}, {"part": "NH2", "count": 1, "distances_Å": {"C–N": 1.463, "N–H": [1.014, 1.014]}, "Hirshfeld_charge_e": -0.05}], "zero_point_energy_eV": 3.32, "atoms_Å": "C 0.000 0.000 0.000; C 1.425 0.521 -0.181; C 2.487 -0.566 0.016; N 3.876 -0.138 -0.142; H -0.147 -0.414 1.011; H -0.224 -0.803 -0.721; H -0.745 0.798 -0.146; H 1.541 0.956 -1.190; H 1.618 1.343 0.532; H 2.302 -1.391 -0.694; H 2.379 -1.005 1.023; H 4.096 0.602 0.516; H 4.025 0.247 -1.069"}}, {"species": "nPrNH2⁺", "spin": "doublet", "⟨S²⟩_in_ωB97M-V": 0.76, "starts_relaxed": {"by the learned potential": 56, "by DFT": 3}, "in_ωB97X-D3(BJ)": {"parts": [{"part": "CH3", "count": 1, "distances_Å": {"C–H": [1.1, 1.1, 1.101]}, "Hirshfeld_charge_e": 0.12, "Hirshfeld_spin": 0.04}, {"part": "CH2", "count": 1, "distances_Å": {"C–C": 1.523, "C–H": [1.1, 1.1]}, "Hirshfeld_charge_e": 0.12, "Hirshfeld_spin": 0.14}, {"part": "CH2", "count": 1, "distances_Å": {"C–C": 1.607, "C–H": [1.1, 1.1]}, "Hirshfeld_charge_e": 0.24, "Hirshfeld_spin": 0.13}, {"part": "NH2", "count": 1, "distances_Å": {"C–N": 1.4, "N–H": [1.02, 1.02]}, "Hirshfeld_charge_e": 0.52, "Hirshfeld_spin": 0.69}], "zero_point_energy_eV": 3.275, "atoms_Å": "C 0.000 0.000 0.000; C 1.377 0.575 -0.305; C 2.492 -0.428 0.272; N 3.761 0.093 -0.004; H -0.173 -0.102 1.082; H -0.153 -0.978 -0.481; H -0.755 0.695 -0.400; H 1.548 0.680 -1.386; H 1.528 1.554 0.173; H 2.360 -1.394 -0.237; H 2.340 -0.500 1.359; H 4.232 -0.089 -0.890; H 4.212 0.759 0.623"}}], "run_times": ["search over shapes, conformers and spins, with the learned potential OrbMol-v2, 5 runs (6 to 13 atoms): 18 to 45 s each on 4 vCPUs (AMD EPYC).", "ωB97X-D3(BJ) relaxations of a neutral species, with its vibrations, and its single points in four functionals and with spin–orbit coupling, and its ions at that structure, its Hartree–Fock orbitals and its dipole in small fields, in PySCF, 10 runs (1 to 13 atoms): 6 to 674 s each on 4 vCPUs (AMD EPYC).", "CCSD(T) in a quadruple-zeta basis, in PySCF, 8 runs (12 to 13 atoms): 42 to 536 s each on 8 vCPUs (AMD EPYC, Intel Xeon).", "search over the ions' shapes, conformers and spins, with the learned potential OrbMol-v2, 9 runs (3 to 13 atoms): 16 to 118 s each on 4 vCPUs (AMD EPYC, Intel Xeon).", "ωB97X-D3(BJ) relaxations of a cation, with its vibrations, and its single points in four functionals and with spin–orbit coupling, in PySCF, 10 runs (1 to 13 atoms): 4 to 447 s each on 4 vCPUs (AMD EPYC).", "ωB97X-D3(BJ) relaxations of an anion, in PySCF (13 atoms): 50 s on 4 vCPUs (AMD EPYC).", "CCSD(T) in a quadruple-zeta basis, in PySCF, 21 runs (1 to 10 atoms): 4 to 177 s each on 4 vCPUs (AMD EPYC, Intel Xeon).", "ωB97X-D3(BJ) relaxations of an anion, with its vibrations, and its single points in four functionals and with spin–orbit coupling, in PySCF, 9 runs (1 to 12 atoms): 4 to 694 s each on 4 vCPUs (AMD EPYC, Intel Xeon)."]}